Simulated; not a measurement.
{"formula": "BaYCo2O5", "space_group": "P1", "property": "a calculation that gave no result", "of": {"calculation": "small strains"}, "method": {"name": "small strains, for the crystal as relaxed in r²SCAN+U (U = 2.3 eV on Co)", "program": "The DFT code for the ground state"}, "notes": ["The remaining notes are on the crystal's structure and ground state.", "In our tests on oxides, the gap in r²SCAN with a U missed measured ones by 0.5 eV on average, and was about as often too wide as too narrow.", "r²SCAN+U can choose the wrong magnetic order, or give one to a crystal that really has none.", "With a U, an order of the d orbitals can distort a crystal far more than it really does."], "caution": "The crystal's structure or ground state is in some doubt; see the notes after the results.", "structure": {"cell": {"a": 7.525, "b": 7.714, "c": 7.892, "alpha": 90.01, "beta": 90.01, "gamma": 90}, "sites": [["Ba", "1a", 0, 0, 0], ["Ba", "1a", 0.002, 0.5045, 0.9972], ["Ba", "1a", 0.0092, 0.0002, 0.5148], ["Ba", "1a", 0.012, 0.5031, 0.5152], ["Y", "1a", 0.5133, 0.0016, 0.5003], ["Y", "1a", 0.5134, 0.5016, 0.5007], ["Y", "1a", 0.5133, 0.5037, 0.0088], ["Y", "1a", 0.5137, 0.002, 0.0113], ["Co", "1a", 0.2588, 0.2522, 0.2541], ["Co", "1a", 0.26, 0.752, 0.2547], ["Co", "1a", 0.2772, 0.2517, 0.7568], ["Co", "1a", 0.2788, 0.7541, 0.7571], ["Co", "1a", 0.739, 0.2514, 0.7566], ["Co", "1a", 0.7471, 0.7498, 0.2582], ["Co", "1a", 0.7478, 0.752, 0.7532], ["Co", "1a", 0.7571, 0.2526, 0.2628], ["O", "1a", 0.0185, 0.7521, 0.7557], ["O", "1a", 0.0204, 0.2529, 0.252], ["O", "1a", 0.0197, 0.2526, 0.7532], ["O", "1a", 0.0216, 0.7535, 0.2539], ["O", "1a", 0.3248, 0.2521, 0.4961], ["O", "1a", 0.3265, 0.252, 0.0132], ["O", "1a", 0.3274, 0.0016, 0.2554], ["O", "1a", 0.3265, 0.5026, 0.2549], ["O", "1a", 0.3277, 0.7516, 0.5014], ["O", "1a", 0.3306, 0.4883, 0.7547], ["O", "1a", 0.3311, 0.7523, 0.0091], ["O", "1a", 0.3317, 0.0156, 0.7545], ["O", "1a", 0.6934, 0.4973, 0.2528], ["O", "1a", 0.6954, 0.0079, 0.2527], ["O", "1a", 0.6994, 0.0116, 0.7528], ["O", "1a", 0.6993, 0.4936, 0.752], ["O", "1a", 0.7011, 0.7525, 0.5052], ["O", "1a", 0.7051, 0.2527, 0.9902], ["O", "1a", 0.7058, 0.2522, 0.5151], ["O", "1a", 0.7062, 0.7527, 0.0035]], "relaxed_in": "r²SCAN+U (U = 2.3 eV on Co)", "starting_structure": "a measured one from the Crystallography Open Database"}, "ground_state": {"method": "r²SCAN+U", "program": "dft", "energy_above_hull_meV_per_atom": 31, "magnetic_order": "ferrimagnetic"}, "notes_on_the_results": {"notes": ["A strained cell's calculation didn't finish.", "The remaining notes are on the crystal's structure and ground state.", "The crystal's structure is within 0.1 Å of space group Pm.", "The crystal's relaxation began in space group Pmma with 18 atoms in the primitive cell, and didn't keep that symmetry.", "Against the structure on which the magnetic orders were first compared, the lowest one's relaxation strains the crystal by up to 1.2% and shifts atoms by up to 0.15 Å."]}, "run_times": {"this_calculation": ["r²SCAN+U relaxation in a fixed cell for the elastic constants, with its SCF unconverged, 3 runs (36 atoms, 6×6×6 k-mesh, spin-polarised): from 3.0 h (1 step) to 5.7 h (3 steps) on 16 vCPUs (AMD EPYC), summing to 14 h.", "r²SCAN+U relaxation in a fixed cell for the elastic constants (36 atoms, 6×6×6 k-mesh, spin-polarised, 9 steps): 6.1 h on 16 vCPUs (AMD EPYC).", "r²SCAN+U relaxation in a fixed cell for the elastic constants, unfinished (36 atoms, 6×6×6 k-mesh, spin-polarised): 6.9 h on 16 vCPUs (AMD EPYC).", "Together these used 424 vCPU-hours."]}}